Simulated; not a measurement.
{"formula": "Ag4Au5In", "space_group": "P4/mmm", "property": "Mössbauer parameters", "of": {"nucleus": "197Au"}, "method": {"name": "r²SCAN", "program": "dft", "known_error": "Those of linear gold(I) were 11 to 38% too small, and those of square-planar gold(III) up to 1.9 mm/s off, most of all where the measured one is near zero."}, "notes": ["Spin–orbit coupling is left out, which can move the gradients at and beside Au and In. In our tests it moved some heavy elements' by next to nothing, and Bi's in Bi₂Se₃ by over half."], "values": {"sites": {"Au1": {"isomer_shift_mm_per_s": null, "quadrupole_splitting_mm_per_s": -1.15, "Vzz_1e21_V_per_m2": -10.9, "asymmetry": 0, "Vzz_axis": "along c (towards a neighbouring Au)"}, "Au2": {"isomer_shift_mm_per_s": null, "quadrupole_splitting_mm_per_s": -1.13, "Vzz_1e21_V_per_m2": -10.7, "asymmetry": 0, "Vzz_axis": "along c (towards a neighbouring Au)"}, "Au3": {"isomer_shift_mm_per_s": null, "quadrupole_splitting_mm_per_s": -1.36, "Vzz_1e21_V_per_m2": -12.8, "asymmetry": 0, "Vzz_axis": "along c (towards a neighbouring Au)"}}}, "structure": {"cell": {"a": 3.532, "c": 14.484}, "sites": [["Ag", "2g", 0, 0, 0.0984], ["Ag", "2g", 0, 0, 0.2955], ["Au", "1c", 0.5, 0.5, 0], ["Au", "2h", 0.5, 0.5, 0.1966], ["Au", "2h", 0.5, 0.5, 0.396], ["In", "1b", 0, 0, 0.5]], "relaxed_in": "r²SCAN", "starting_structure": "a calculated one from the Alexandria database"}, "ground_state": {"method": "r²SCAN", "program": "dft", "energy_above_hull_meV_per_atom": 46, "magnetic_order": "none"}, "notes_on_the_results": {"notes": ["The parameters are for atoms at rest. Velocities are for the γ ray of 77.3 keV. The splitting has the sign of eQVzz, for the ground level's tabulated quadrupole moment Q of +547 mb (Stone, IAEA, INDC(NDS)-0833, 2021). A site's number counts its element's sites in the structure's order.", "At Au1 the isomer shift comes out as +1.01 mm/s.", "At Au2 the isomer shift comes out as +0.99 mm/s.", "At Au3 the isomer shift comes out as +1.91 mm/s.", "By Löwdin's projections in the DFT code, Au1's d orbitals hold 9.80 electrons, and dxy + dx²−y² − (dxz + dyz)/2 − dz² is +0.03, with z along the axis of Vzz; Au2's d orbitals hold 9.80 electrons, and dxy + dx²−y² − (dxz + dyz)/2 − dz² is +0.03, with z along the axis of Vzz; Au3's d orbitals hold 9.72 electrons, and dxy + dx²−y² − (dxz + dyz)/2 − dz² is 0.00, with z along the axis of Vzz. These counts move charge from anions to cations, so they compare only between sites with like neighbours, and to about 0.03 electron. A positive imbalance makes Vzz more positive, but uneven p orbitals, which aren't counted, often outweigh it.", "The isomer shift is against a source in Pt, from the density at the nucleus by a straight line that is fitted to the measured shifts of 12 sites. It misses those by nearly a fifth of their range, so the shift isn't given as a value."]}, "run_times": {"this_property": ["r²SCAN single point with electric field gradients (10 atoms, 2,312 k-points): 80 s on 4 vCPUs (Intel Xeon).", "r²SCAN single point with electric field gradients on a coarser k-mesh as a check (10 atoms, 972 k-points): 88 s on 4 vCPUs (Intel Xeon).", "r²SCAN single point (10 atoms, 484 k-points): 63 s on 4 vCPUs (Intel Xeon).", "Together these used 15 vCPU-minutes."]}}